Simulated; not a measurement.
{"formula": "Ba8IrO2", "space_group": "C2/m", "property": "surface energy and work function", "of": {"face": "(1 1 0)", "termination": "Ba, with Ba at 0.52 Å and O at 1.35 Å beneath it as cut"}, "method": {"name": "r²SCAN+rVV10 on a slab", "program": "dft", "known_error": "In our r²SCAN tests on four faces of Fe and Ni, work functions were 0.25 to 1.0 eV too low, and Fe's mean surface energy matched measurement; other magnets' are untested."}, "notes": ["The slab was started in the crystal's magnetic order, and no other was tried at the face.", "The surface stress is rough: in our test on one face of a metal, it went from 0.8 to 1.9 N/m with the mesh and the thickness.", "Layers, chains or molecules can stay where the learned potential left them, with forces under the limit, so the outer atoms' moves are unsure.", "The cut breaks no bond between nearest neighbours.", "The slab is bare and stoichiometric. A learned potential (PET-OMat) chose its cut and starting positions, from which r²SCAN+rVV10 relaxed it. A reconstruction may have been missed, and no other thickness was tried.", "The values leave out spin–orbit coupling.", "The remaining notes are on the crystal's structure and ground state.", "r²SCAN+rVV10 can give a metal moments that are too large, or that the real one lacks, and can choose the wrong order."], "caution": "The crystal's structure or ground state is in some doubt; see the notes after the results.", "values": {"surface_energy_J_per_m2": 0.3, "work_function_eV": 2.44, "tensile_surface_stress_averaged_over_directions_N_per_m": 0.0, "outer_atoms_move_out_from_slab_middle_A": {"Ba": -0.03}}, "structure": {"cell": {"a": 14.256, "b": 10.226, "c": 7.285, "beta": 90.82}, "sites": [["Ba", "4i", 0.1667, 0, 0.2915], ["Ba", "4i", 0.3608, 0, 0.7252], ["Ba", "8j", 0.1074, 0.1903, 0.7742], ["Ir", "2a", 0, 0, 0], ["O", "4i", 0.1978, 0, 0.6366]], "relaxed_in": "r²SCAN+rVV10", "starting_structure": "a calculated one from the Alexandria database", "slab": {"atoms": 22, "thickness_A": 16.6, "surface_cell": {"a": 7.29, "b": 8.77, "gamma": 89.3}}}, "ground_state": {"method": "r²SCAN+rVV10", "program": "dft", "energy_above_hull_meV_per_atom": 54, "magnetic_order": "ferromagnetic", "kind_of_order_is_decided_in_this_method": false}, "notes_on_the_results": {"notes": ["The remaining notes are on the crystal's structure and ground state.", "The magnetic order is undecided, since no order with opposed spins was tried."]}, "run_times": {"this_property": ["The learned potential PET-OMat, first guess at the structure, which DFT may not use (11 atoms): 8 s on 4 vCPUs (AMD EPYC).", "The learned potential PET-OMat, screening and relaxations of candidate slabs, 3 runs (at most 96 atoms): from 47 s (1 face) to 3.3 min (13 faces) on 16 vCPUs (AMD EPYC), summing to 5.0 min.", "r²SCAN+rVV10 relaxation in a fixed cell (22 atoms, 25 k-points, spin-polarised, cell with vacuum, 6 steps): 11 s on one H100 GPU.", "r²SCAN+rVV10 relaxation in a fixed cell (33 atoms, 15 k-points, spin-polarised, cell with vacuum, 6 steps): 8.4 min on 16 vCPUs (AMD EPYC).", "r²SCAN+rVV10 single point, 2 runs (spin-polarised): 9 s (11 atoms, 448 k-points) and 11 s (22 atoms, 56 k-points, cell with vacuum) on one H100 GPU.", "r²SCAN+rVV10 single point, 2 runs (spin-polarised): 3.5 min (11 atoms, 416 k-points) and 7.4 min (33 atoms, 32 k-points, cell with vacuum) on 16 vCPUs (AMD EPYC).", "r²SCAN+rVV10 relaxation in a fixed cell (22 atoms, 25 k-points, spin-polarised, cell with vacuum, 6 steps): 3.5 min on 16 vCPUs (AMD EPYC).", "r²SCAN+rVV10 single point, 2 runs (spin-polarised): 1.8 min (11 atoms, 441 k-points) and 3.2 min (22 atoms, 49 k-points, cell with vacuum) on 16 vCPUs (AMD EPYC).", "Together these used 8.8 vCPU-hours and 32 s of an H100.", "These runs were for 3 cuts of its faces together."]}}